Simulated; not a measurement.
{"material": "amorphous Al₉₅La₅ oxynitride with 50% N", "nominal_atomic_percent": {"Al": 43.18, "La": 2.27, "N": 27.27, "O": 27.27}, "how_its_cells_were_made": "The learned potential PET-MAD-S 1.6 cooled 6 melts of about 99 atoms (starting temperature 3300 to 3900 K) at 73 to 86 K/ps, with its pressure corrected to DFT's, to 45% of their starting temperature, and then to 300 K in a few ps. VASP, in r²SCAN+rVV10 without spin, then relaxed each glass's atoms and volume at 0 K. Springs kept the hot anions from pairing. So fast a quench leaves more disorder than a real glass has, and the composition may really crystallise or unmix.", "cell": "Number 3 of 6. One cell's values scatter about the glass's.", "atoms_in_the_cell": {"Al": 42, "La": 3, "N": 27, "O": 27}, "structure": {"method": "A learned potential's quench, last relaxed in r²SCAN+rVV10 by our DFT code.", "cubic_cell_side_angstrom": 10.452, "positions_angstrom": {"Al": [[8.67, 10.3, 2.89], [8.26, 6.33, 10.09], [8.27, 3.25, 9.06], [8.78, 4.74, 6.53], [0.85, 0.5, 1.71], [0.1, 2.51, 6.72], [10.35, 8.43, 4.95], [0.63, 0.74, 5.04], [2.75, 6.63, 5.07], [2.51, 9.45, 6.65], [4.01, 9.62, 4.25], [3.83, 9.98, 1.45], [6.04, 6.12, 5.88], [4.56, 6.91, 0.59], [7.08, 8.59, 4.05], [3.73, 0.71, 9.25], [1.33, 9.22, 9.7], [10.12, 6.81, 2.08], [3.58, 7.93, 8.34], [2.65, 5.08, 2.28], [9.61, 9.98, 7.59], [0.39, 5.15, 4.46], [4.42, 2.48, 1.37], [1.88, 2.94, 0.15], [10.39, 4.51, 9.01], [8.12, 8.06, 7.01], [6.57, 3.3, 6.03], [6.14, 1.68, 10.05], [5.17, 1.15, 6.61], [0.72, 7.08, 7.25], [1.92, 8.12, 2.41], [5.93, 4.83, 1.12], [6.45, 9.76, 8.63], [6.31, 1.17, 3.72], [9.84, 1.41, 9.73], [8.95, 9.27, 0.16], [1.89, 6.33, 10.18], [4.82, 6.78, 3.32], [8.07, 0.33, 5.81], [6.08, 6.81, 8.75], [7.69, 5.53, 3.5], [6.87, 8.05, 1.3]], "La": [[9.08, 3.14, 1.87], [3.06, 2.69, 4.18], [4.08, 4.12, 8.56]], "N": [[3.31, 7.95, 3.72], [3.6, 6.57, 9.56], [6.67, 1.52, 5.53], [10.15, 10.05, 9.34], [8.71, 9.47, 4.54], [1.53, 6.46, 1.51], [9.93, 8.33, 6.82], [9.53, 5.44, 3.18], [4.59, 0.85, 0.48], [9.75, 0.92, 6.3], [8.92, 4.66, 10.08], [5.41, 0.88, 8.41], [7.74, 9.82, 7.38], [2.74, 9.69, 8.54], [7.32, 4.89, 5.29], [2.8, 3.31, 1.69], [2.2, 4.96, 4.11], [4.39, 5.67, 1.92], [0.47, 1.96, 0.63], [5.45, 3.41, 0.03], [7.99, 1.78, 10.08], [1.99, 9.51, 1.05], [6.36, 6.44, 0.1], [8.93, 7.53, 0.83], [2.63, 7.54, 6.79], [6.65, 7.05, 3.1], [10.09, 2.81, 8.44]], "O": [[1.34, 9.62, 5.32], [7.31, 9.41, 2.31], [5.33, 8.36, 8.35], [1.01, 7.46, 9.15], [5.76, 9.87, 4.17], [9.68, 10.22, 1.5], [4.86, 8.5, 1.27], [1.61, 2.0, 5.89], [10.07, 3.9, 5.61], [2.82, 2.24, 9.23], [0.31, 8.15, 3.18], [5.54, 5.7, 7.52], [7.62, 3.66, 7.47], [7.83, 6.93, 8.37], [0.6, 1.14, 3.36], [7.21, 9.24, 10.16], [0.7, 6.7, 5.34], [7.93, 1.44, 3.07], [6.94, 7.64, 5.76], [1.57, 4.6, 9.7], [4.57, 6.08, 4.97], [4.79, 2.98, 6.44], [3.41, 0.24, 3.04], [3.88, 10.42, 5.92], [5.17, 2.29, 3.01], [7.13, 4.38, 2.27], [10.13, 5.56, 7.58]]}}, "density": {"method": "The volume that VASP's r²SCAN+rVV10 gave after the learned potential's quench.", "known_error": "It was 4% from the measured density (root mean square) in 45 oxide glasses and dense films.", "g_per_cm3": 3.43}, "thermal_conductivity": {"method": "Calculated by the harmonic theory of Allen and Feldman, in r²SCAN+rVV10 without spin, by our plane-wave PAW DFT code. That relaxed the cell's atoms again at its volume, to 0.003 eV/Å, and found its force constants by perturbation theory, at 500 eV and Γ. They were interpolated to 4×4×4 wavevectors, with the long-ranged forces of the Born charges. A mode's diffusivity sums its couplings to the others by the heat flux, and we gave that sum's delta function a Gaussian's standard deviation of 1.6 meV, which is four spacings of the lower half of the modes. The modes have Bose–Einstein statistics, and the structure is frozen at every temperature. Anharmonicity, the long free paths of sound waves, any electrons' heat and a film's interfaces are left out.", "known_error": "It usually reads low, and it failed its check on films. For about 55 bulk oxide glasses at room temperature, it gave a median 0.8 of the measured value, and 0.65 to 1.1 for eight in ten. About a quarter of those were measured as diffusivities, which we multiplied by our own heat capacities. For 19 oxide and nitride films the median was 0.8 too, but that range was 0.5 to 1.6, and it predicted the changes between one laboratory's films no better than assuming none. In–Zn and In–Ga–Zn oxides read 0.45 to 0.75, and no oxide of Hf or Zr could be checked. Other temperatures are nearly unchecked, and the cold values can be much lower still, as Si₃N₄'s was at 100 K.", "at_300_k_w_per_m_k": 1.29, "along_x_y_and_z_at_300_k_w_per_m_k": [1.28, 1.18, 1.4], "by_temperature_w_per_m_k": {"100 K": 0.462, "150 K": 0.762, "200 K": 0.993, "250 K": 1.16, "300 K": 1.29, "400 K": 1.45, "500 K": 1.54, "600 K": 1.59}}, "dielectric_response": {"method": "Perturbation theory in r²SCAN+rVV10 by our DFT code, on a shifted 2×2×2 mesh, with the ions' part from the harmonic modes at Γ. One soft mode can dominate that part in a cell.", "known_error": "These weren't themselves checked against measurements. In 356 oxide cells both constants were a median 2% above those of a method in VASP, whose static constant erred by about 25% against measured oxides. That one was 1.6 to 1.8 times too high for five of nine films with much La or Zr, and only 0.4 to 0.6 of the four highest measured constants, those of Nb₂O₅, SrTa₂O₆, LaLuO₃ and a bismuth borate.", "electronic_dielectric_constant": 3.7, "static_dielectric_constant": 10.7, "mean_born_charges_e": {"Al": 2.61, "La": 3.96, "N": -2.39, "O": -2.11}}, "run_times": ["r²SCAN+rVV10 relaxation, perturbation theory with a field and Allen–Feldman sums in our DFT code (99 atoms): 354 s on 16 vCPUs (AMD EPYC)."]}